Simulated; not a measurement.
{"formula": "CaZnO2", "space_group": "Pna2_1", "property": "point defect", "of": {"defect": "Zn on Ca's site"}, "method": {"name": "HSE06 supercell at one k-point, with the atoms held where r²SCAN left them after a search in PBEsol, and corrected for its size", "program": "VASP 6.6.1, with our DFT code for the band gap and the permittivities, and pydefect 0.10.1 for the correction"}, "notes": ["Charges from +2 to −2 were calculated, in a supercell of 64 atoms whose images lie 10.3 Å apart. There, at one mean-value k-point, away from Γ, VASP relaxed 17 defect structures with PBEsol, and then, with r²SCAN, the best at each charge that the defect held. A relaxation stops, often at its first step in the second functional, once it is predicted to gain under 4 meV more in the first or 8 meV in the second, and that gain is counted. One that runs out of steps may have up to 50 meV left. The size correction (after Kumagai and Oba) uses a static permittivity of 7.2 to 11.1 by axis.", "An electron that might trap itself beside it wasn't sought.", "The remaining notes are on the crystal's structure and ground state.", "The gap in r²SCAN is typically 20 to 30% too narrow, by our tests."], "caution": "Some of these results are doubtful; see the notes after them.", "values": {"stable_charges": null, "transition_levels": null}, "structure": {"cell": {"a": 6.136, "b": 7.158, "c": 5.151}, "sites": [["Ca", "4a", 0.1047, 0.1218, 0], ["Zn", "4a", 0.0729, 0.6293, 0.019], ["O", "4a", 0.047, 0.6073, 0.4016], ["O", "4a", 0.1031, 0.1405, 0.4508]], "relaxed_in": "r²SCAN", "starting_structure": "a calculated one from the Alexandria database"}, "ground_state": {"method": "r²SCAN", "program": "our DFT code", "energy_above_hull_meV_per_atom": 91, "magnetic_order": "none"}, "notes_on_the_results": {"notes": ["VASP then ran HSE06 on two of the defect's structures and on the perfect cell, with the atoms held. Those are the states that were stable in r²SCAN or might become so, and the hybrid hasn't tested any other charge. The valence-band top is the perfect cell's highest level, moved by r²SCAN's step from its k-point to the true top, and the gap of 3.8 eV is HSE06's by our DFT code.", "Its levels in HSE06 aren't settled, since the study in r²SCAN, with self-interaction taken out, traps a hole on it, and the hybrid binds it less than that study does, and by under 0.6 eV if at all, on a structure from that study.", "Counting from the valence-band top, the study from r²SCAN's energies, in the same gap, has (+1/0) at 0.47 eV. That study's energy at a charge of +1 isn't plain r²SCAN's, whose self-interaction tends to spread a carrier. The trapped hole's energy is taken from its orbital, as calculated in the same structure without that carrier. Not all of that study's levels are settled.", "These further numbers aren't settled. By HSE06's own states, at +1 and 0, (+1/0) lies 0.18 eV above the valence-band top. The energy of so spread a hole depends on the cell. At its one k-point, the perfect crystal's highest filled level lies 0.05 eV below the valence-band top, and the hole gains up to 0.14 eV by exchange with itself.", "The remaining notes are on the crystal's structure and ground state.", "Another structure of this formula, one built by analogy with a form of SrZnO₂, in space group Pnma, lies 57 meV per atom below the crystal."], "on_the_method": {"known_error": "This sort of defect wasn't checked systematically, but donors' levels deeper than 0.1 eV were 0.3 eV from measured ones on average, and anion vacancies' 0.5 eV."}}, "run_times": {"this_property": ["Our DFT code, r²SCAN single point (16 atoms, 48 k-points): 12 s on 4 vCPUs (AMD EPYC).", "Our DFT code, HSE06 single point with band energies (16 atoms, 54 k-points, bands at 1 k-point): 81 s on 16 vCPUs (AMD EPYC).", "Our DFT code, r²SCAN single point with band energies (16 atoms, 96 k-points, bands at 4 k-points): 17 s on 4 vCPUs (AMD EPYC).", "Our DFT code, r²SCAN DFPT Γ-point phonons, permittivity and Born charges with their ground state (16 atoms, 72 k-points, further k-points of its own for the field's response): 51 s on 16 vCPUs (AMD EPYC).", "pydefect, finite-size charge corrections, 22 runs: 2 to 3 s each on 4 vCPUs, summing to 46 s.", "Its runs, timed or not, include those on the perfect crystal, and the semilocal search for the defect's structures."]}}